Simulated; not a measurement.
{"series": "Ru(tmm)(CO)3* → Ru(CH2C(CH)CH2)(CO)3* + H* (tmm is trimethylenemethane, C4H6) on Ru(0001)", "what_changes": "the layer that covers the face", "about": "These values are gathered from the members' own records, and the series may have further members that aren't given here. A pair of members is compared in the methods that have both. The methods disagree on it if two put it in opposite orders, each by more than any stated margin, and it's otherwise too close to tell if one is within that margin. Signs are counted likewise. A percentage is null where the mean size is within the margin. Agreement between methods doesn't show that they're right.", "quantities": [{"quantity": "the top above the free molecule, in eV", "methods_and_checks": ["Plane-wave PAW DFT. rev-vdW-DF2 made the structures and vibrations, from starts that learned potentials proposed, and r²SCAN+rVV10, optB88-vdW and RPBE are single points on those structures. optB88-vdW is close kin to rev-vdW-DF2, so their agreement shows little. RPBE has no dispersion, so it binds large fragments too weakly, to the slab and to each other. A star marks what is adsorbed. Energies are electronic, with no zero-point energy unless they say so. PET-MAD ran with D3 dispersion. A covered cell keeps its whole layer, and no barrier to getting through that is counted. Against 15 barriers of small molecules on Ru, Rh, Ir and NiAl, derived from measurements (three are those of functionals that match molecular beams, one of them RPBE), the mean absolute error was 0.41 eV (46% of the mean size) in rev-vdW-DF2, 0.50 (55%) in r²SCAN+rVV10, 0.35 (39%) in optB88-vdW and 0.16 (18%) in RPBE. On average rev-vdW-DF2 put the 7 from the gas 0.56 eV (77%) too low, the 5 splittings on the surface 0.29 eV (31%) too low and the 3 recombinations 0.28 eV (22%) too high. In rev-vdW-DF2, 29 differences between them of over 0.2 eV (0.87 on average) were 58% off, and 86% had the right sign. So rev-vdW-DF2 missed our pass mark (0.2 eV and 25%, with differences under 50% off and 85% right in sign). RPBE met it. Trends between faces are barely tested. No measured case had a halogen, a precursor or a large ligand, or was on Mo or a silicide. That check is of clean faces. Among spectators only two values were checked, water's binding among O on Ru and CO's barrier to burning among O on Rh (with 0.44 of a layer, against the measured 0.5), and the mean absolute error was 0.18 eV (20% of the mean size) in rev-vdW-DF2, 0.33 (37%) in r²SCAN+rVV10, 0.18 (21%) in optB88-vdW and 0.27 (30%) in RPBE. These are too few for a pass."], "members": [{"member": "none", "rev-vdW-DF2": -3.04, "r²SCAN+rVV10": -3.62, "optB88-vdW": -2.73, "RPBE": -0.48}, {"member": "tmm*, 3 in the cell, or 1.9 a nm² (tmm is trimethylenemethane, C4H6)", "note": "Its own record lists doubts.", "rev-vdW-DF2": -2.75, "r²SCAN+rVV10": -3.33, "optB88-vdW": -2.52, "RPBE": 0.29}, {"member": "tmm*, 5 in the cell, or 3.1 a nm² (tmm is trimethylenemethane, C4H6)", "note": "Its own record lists doubts.", "rev-vdW-DF2": 0.58, "r²SCAN+rVV10": 0.18, "optB88-vdW": 0.84, "RPBE": 3.89}, {"member": "NH*, 6 in the cell, or 3.8 a nm²", "note": "Its own record lists doubts.", "rev-vdW-DF2": -2.5, "r²SCAN+rVV10": -3.0, "optB88-vdW": -2.21, "RPBE": 0.14}, {"member": "O*, 8 in the cell, or 5.0 a nm²", "note": "Its own record lists doubts.", "rev-vdW-DF2": -2.26, "r²SCAN+rVV10": -2.69, "optB88-vdW": -2.0, "RPBE": 0.3}, {"member": "CO*, 12 in the cell, or 7.5 a nm²", "note": "Its own record lists doubts.", "rev-vdW-DF2": -2.29, "r²SCAN+rVV10": -2.76, "optB88-vdW": -1.84, "RPBE": 1.89}, {"member": "H*, 12 in the cell, or 7.5 a nm²", "note": "Its own record lists doubts.", "rev-vdW-DF2": -2.81, "r²SCAN+rVV10": -3.37, "optB88-vdW": -2.59, "RPBE": -0.39}, {"member": "NH*, 12 in the cell, or 7.5 a nm²", "note": "Its own record lists doubts. ", "rev-vdW-DF2": -2.23, "r²SCAN+rVV10": -2.85, "optB88-vdW": -1.92, "RPBE": 0.82}, {"member": "H*, 16 in the cell, or 10.1 a nm²", "note": "Its own record lists doubts.", "rev-vdW-DF2": -2.5, "r²SCAN+rVV10": -3.0, "optB88-vdW": -2.29, "RPBE": -0.11}, {"member": "O*, 16 in the cell, or 10.1 a nm²", "note": "Its own record lists doubts.", "rev-vdW-DF2": -0.53, "r²SCAN+rVV10": -1.08, "optB88-vdW": -0.4, "RPBE": 2.27}], "agreement": {"margin": 0.05, "all methods but RPBE": {"on_each_member's_sign": {"agree": 10, "disagree": 0}, "on_each_pair's_order": {"agree": 40, "disagree": 3, "too_close_to_tell": 2}}, "all methods": {"on_each_member's_sign": {"agree": 4, "disagree": 6}, "on_each_pair's_order": {"agree": 37, "disagree": 5, "too_close_to_tell": 3}}, "r²SCAN+rVV10 against rev-vdW-DF2": {"on_each_member's_sign": {"agree": 10, "disagree": 0}, "on_each_pair's_order": {"agree": 40, "disagree": 1, "too_close_to_tell": 4}, "mean_difference": -0.519, "mean_absolute_difference_as_percent_of_the_mean_size": 24.2, "mean_absolute_difference_in_changes_between_members_as_percent_of_their_mean_size": 7.3}, "optB88-vdW against rev-vdW-DF2": {"on_each_member's_sign": {"agree": 10, "disagree": 0}, "on_each_pair's_order": {"agree": 41, "disagree": 1, "too_close_to_tell": 3}, "mean_difference": 0.267, "mean_absolute_difference_as_percent_of_the_mean_size": 12.4, "mean_absolute_difference_in_changes_between_members_as_percent_of_their_mean_size": 8.1}, "RPBE against rev-vdW-DF2": {"on_each_member's_sign": {"agree": 4, "disagree": 6}, "on_each_pair's_order": {"agree": 38, "disagree": 3, "too_close_to_tell": 4}, "mean_difference": 2.9, "mean_absolute_difference_as_percent_of_the_mean_size": 134.7, "mean_absolute_difference_in_changes_between_members_as_percent_of_their_mean_size": 50.7}}}]}